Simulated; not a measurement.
{"formula": "LaPtP", "space_group": "P-6m2", "property": "electric field gradients and quadrupole couplings", "method": {"name": "r²SCAN", "program": "dft", "known_error": "In our tests on 74 crystals, 83 quadrupole couplings of various elements lay typically 10% from the measured ones, and within 25% four times in five, though small ones can be far off."}, "notes": ["The gradients are for atoms at rest. Vzz is the tensor's principal value of largest size. A coupling is the size of eQVzz/h, for the isotope's tabulated quadrupole moment Q (Stone, IAEA, INDC(NDS)-0833, 2021).", "Spin–orbit coupling is left out, which can move the gradients at and beside Pt. In our tests it moved some heavy elements' by next to nothing, and Bi's in Bi₂Se₃ by over half."], "caution": "Some of these results are doubtful; see the notes after them.", "values": {"sites": {"La": {"Vzz_1e21_V_per_m2": -4.06, "asymmetry": 0.0, "Vzz_axis": "along c", "isotope": "139La", "quadrupole_coupling_size_MHz": 20.2, "highest_NQR_line_MHz": 4.33}, "Pt": {"Vzz_1e21_V_per_m2": null}, "P": {"Vzz_1e21_V_per_m2": -5.58, "asymmetry": 0.0}}}, "structure": {"cell": {"a": 4.23, "c": 4.109}, "sites": [["La", "1a", 0, 0, 0], ["Pt", "1d", "1/3", "2/3", 0.5], ["P", "1f", "2/3", "1/3", 0.5]], "relaxed_in": "r²SCAN", "starting_structure": "a calculated one from the Alexandria database"}, "ground_state": {"method": "r²SCAN", "program": "dft", "energy_above_hull_meV_per_atom": 0, "magnetic_order": "none"}, "notes_on_the_results": {"notes": ["In 10²¹ V/m², Vzz comes out as +50.1 (asymmetry 0.00) at Pt. That isn't given as a value, since it's what is left of large parts that cancel, on which our codes have disagreed.", "At P, a coarser mesh of k-points may change the gradient by up to a quarter, or by 0.04 × 10²¹ V/m² where it is small."]}, "run_times": {"this_property": ["r²SCAN single point with electric field gradients (3 atoms, 27×27×27 k-mesh): 15 s on 16 vCPUs (AMD EPYC).", "r²SCAN single point with electric field gradients (3 atoms, 7,220 k-points): 17 s on 4 vCPUs (AMD EPYC).", "Together these used 5.1 vCPU-minutes."]}}